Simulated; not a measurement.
{"formula": "Ag5BiF8", "space_group": "I-4m2", "property": "second-order optical susceptibility", "method": {"name": "r²SCAN perturbation theory to third order, for the electrons at low frequency with the ions held", "program": "The DFT code, with our own scripts for the figures over directions", "known_error": "In our tests on 17 crystals with gaps over 1.5 eV in r²SCAN, a main entry was typically 15% from the one measured with infrared light and at worst 3 times it, in NaNO₂, and small entries were far rougher."}, "notes": ["The response has local fields but no excitons, and keeps r²SCAN's own gap, which is about 1.8 eV on its k-mesh, though a mesh can miss the band edges.", "d is half of χ⁽²⁾, in Voigt's notation with x, y and z along a, b and c. Symmetry, and Kleinman's at low frequency, gives the entries that aren't listed, and all change sign in the inverted crystal.", "A powder's d is Kurtz and Perry's root mean square over orientations, which ignores phase matching. The largest d is a size, without its sign.", "Miller's ratio is the powder's d over the cube of the mean linear susceptibility.", "The tests that give the known error had no compound of Bi.", "The values leave out spin–orbit coupling.", "The remaining notes are on the crystal's structure and ground state.", "r²SCAN puts Cu's and Ag's filled d levels too high, so such a compound's gap is typically 1 to 2 eV too narrow, and can close."], "structure": {"cell": {"a": 7.478, "c": 7.419}, "sites": [["Ag", "2a", 0, 0, 0], ["Ag", "8i", 0.249, 0, 0.328], ["Bi", "2c", 0, 0.5, 0.25], ["F", "8i", 0.2051, 0, 0.6539], ["F", "8i", 0.3168, 0, 0.0143]], "relaxed_in": "r²SCAN", "starting_structure": "a calculated one from the Alexandria database"}, "values": {"powder_d_pm_per_V": 1.6, "largest_d_with_pump_and_harmonic_polarised_alike_pm_per_V": 2.19, "light_polarised_for_that_d": "at θ = 55° from z and φ = 0° from x", "d_pm_per_V": {"d31": -1.89}, "refractive_indices_for_light_polarised": {"across c": 1.917, "along c": 1.978}, "miller_ratio_pm_per_V": 0.077}, "ground_state": {"method": "r²SCAN", "program": "dft", "energy_above_hull_meV_per_atom": 7, "magnetic_order": "none"}, "notes_on_the_results": {"notes": ["The remaining notes are on the crystal's structure and ground state.", "Another structure of this formula, one built by analogy with a form of TlAg₅F₈, in space group I-4, lies 6 meV per atom below the crystal."]}, "run_times": {"this_property": ["r²SCAN DFPT Raman tensors and χ⁽²⁾ with their ground state (14 atoms, 4×4×4 k-mesh, further k-points of its own for the field's response): 2.9 min on 16 vCPUs (Intel Xeon)."]}}